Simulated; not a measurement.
{"material": "amorphous Si₃N₄ on InAlAs₂", "family": "amorphous insulators on silicon, germanium and other cubic channels", "design": {"channel": "InAlAs2", "host": "Si", "guest": "Si", "share": 0.5, "nitrogen": 1}, "what": "one periodic stack of amorphous Si₃N₄ and InAlAs₂(001), with two interfaces", "formula": "Al24In24As40N116Si81", "method": "A stack is periodic, with two abrupt interfaces on InAlAs₂(001), and has no native oxide, interlayer, hydrogen or fixed charge. Both of the channel's faces end in Al and In. The insulator has just enough extra anions to take the electrons of the faces' cut bonds. The channel is an unstrained, ordered cell of eight atoms, and not a random alloy. The insulator was melted and quenched between the faces by the learned potential PET-MAD, with every mass set to 25 u, under restraints that keep the channel whole, its back bonds free of anions, the anions apart and the film unpolarised. Then r²SCAN relaxed it for up to about eight steps at one k-point, with the channel's inner planes held, and lined up the two sides by the potentials at their atoms. The insulator's edges are medians over 4 cells of the glass alone, which PET-MAD quenched and r²SCAN relaxed. They are from PBE0 with 1/ε∞ of exact exchange, in one snapshot of PET-MAD's zero-point and 300 K vibrations. The channel's edges are HSE06's at r²SCAN's lattice, with the valence edge raised as spin–orbit coupling raises r²SCAN's. The code is our DFT code, but for the channel's lattice and spin–orbit shift and the glass's ε∞, which are VASP's.", "check_against_measurements": {"summary": "This method failed its check, against internal photoemission from one group on 12 channels and photoemission from seven groups on silicon. Between channels, a change in the insulator's conduction edge over the channel's valence edge was 0.68 eV off (root mean square), where 0.5 was allowed and predicting no change gives 0.70. A change of insulator was 0.69 eV off for electrons, against 0.64, and 0.87 for holes, against 0.92. Without silica, both were about twice as far off as predicting no change. Against internal photoemission, the conduction edges of insulators other than silica lay 0.5 eV too low on silicon, on average, and 0.5 eV too high on germanium. Barriers for holes were 0.7 eV too high on average, and Al₂O₃'s and HfO₂'s on silicon 0.9 to 2.3 eV too high. Nine of the alloy channels weren't compared, SiGe among them. The channel's gap, which the barrier for electrons subtracts, is unchecked, as are the density, the permittivity and the bonds.", "properties": {}}, "caveats": ["The potential feels no long-range field, and it sets where the ions near the interface end up, and so the interface's dipole. Melting eight pairs again in r²SCAN moved their mean barriers by up to 0.7 eV, and the standard errors leave that out.", "A stack has a gap if r²SCAN gives it over 0.3 eV at its one k-point. The others are averaged in, and the mean is unsound if they are the majority.", "By our own rule, a cell is partly crystallised if its cations' strongest Bragg peak is over half a perfect crystal's. Glassy ones have 0.15 to 0.4 of it, and some lie between.", "The hybrid's gaps of these glasses can miss those of real films by about 2 eV either way. Silica's is 9.9 eV against a measured 8.9 (Afanas'ev and Stesmans, 2000)."], "this_stack": {"electron_barrier_ev": null, "hole_barrier_ev": null, "r2scan_gap_at_one_k_point_ev": 0.021}, "mean_of_all_stacks": {"electron_barrier_ev": null, "hole_barrier_ev": null, "percent_with_a_gap": 30.0}, "partly_crystallised": false, "strongest_bragg_peak_of_the_cations": 0.203, "mean_atom_of_the_channel_faces": {"bonds_to_insulator_anions": 1.812, "bonds_to_insulator_cations": 0.438, "bonds_along_the_face": 0.125, "share_with_under_four_bonds": 0.125}, "largest_force_left_ev_angstrom": 0.065, "quench_ps": 13.8, "structure_from_learned_potential": {"lattice_angstrom": [[11.771, 0.0, 0.0], [0.0, 11.771, 0.0], [0.0, 0.0, 33.125]], "sites_fractional": [["Al", 0.9954, 0.9739, 0.4502], ["In", 0.3154, 0.2888, 0.4352], ["Al", 0.0476, 0.5075, 0.4621], ["In", 0.2588, 0.7241, 0.4476], ["Al", 0.5465, 0.0564, 0.453], ["In", 0.7626, 0.2599, 0.4332], ["Al", 0.4778, 0.4829, 0.4435], ["In", 0.7873, 0.7888, 0.4292], ["As", 0.1287, 0.3851, 0.4016], ["As", 0.4168, 0.1298, 0.3962], ["As", 0.1287, 0.8719, 0.4034], ["As", 0.3943, 0.6234, 0.3971], ["As", 0.6184, 0.3899, 0.3963], ["As", 0.9162, 0.133, 0.4012], ["As", 0.6103, 0.8911, 0.4026], ["As", 0.9081, 0.623, 0.4026], ["Al", 0.0156, 0.2622, 0.356], ["In", 0.2577, 0.0071, 0.3587], ["Al", 0.0088, 0.7546, 0.3565], ["In", 0.2527, 0.504, 0.3542], ["Al", 0.5103, 0.2593, 0.3524], ["In", 0.76, 0.0113, 0.3582], ["Al", 0.5065, 0.7589, 0.3563], ["In", 0.7627, 0.5159, 0.3556], ["As", 0.1142, 0.125, 0.3109], ["As", 0.3858, 0.375, 0.3109], ["As", 0.1142, 0.625, 0.3109], ["As", 0.3858, 0.875, 0.3109], ["As", 0.6142, 0.125, 0.3109], ["As", 0.8858, 0.375, 0.3109], ["As", 0.6142, 0.625, 0.3109], ["As", 0.8858, 0.875, 0.3109], ["Al", 0.0, 0.0, 0.2665], ["In", 0.25, 0.25, 0.2665], ["Al", 0.0, 0.5, 0.2665], ["In", 0.25, 0.75, 0.2665], ["Al", 0.5, 0.0, 0.2665], ["In", 0.75, 0.25, 0.2665], ["Al", 0.5, 0.5, 0.2665], ["In", 0.75, 0.75, 0.2665], ["As", 0.1142, 0.375, 0.2221], ["As", 0.3858, 0.125, 0.2221], ["As", 0.1142, 0.875, 0.2221], ["As", 0.3858, 0.625, 0.2221], ["As", 0.6142, 0.375, 0.2221], ["As", 0.8858, 0.125, 0.2221], ["As", 0.6142, 0.875, 0.2221], ["As", 0.8858, 0.625, 0.2221], ["Al", 0.0, 0.25, 0.1777], ["In", 0.25, 0.0, 0.1777], ["Al", 0.0, 0.75, 0.1777], ["In", 0.25, 0.5, 0.1777], ["Al", 0.5, 0.25, 0.1777], ["In", 0.75, 0.0, 0.1777], ["Al", 0.5, 0.75, 0.1777], ["In", 0.75, 0.5, 0.1777], ["As", 0.1142, 0.125, 0.1333], ["As", 0.3858, 0.375, 0.1333], ["As", 0.1142, 0.625, 0.1333], ["As", 0.3858, 0.875, 0.1333], ["As", 0.6142, 0.125, 0.1333], ["As", 0.8858, 0.375, 0.1333], ["As", 0.6142, 0.625, 0.1333], ["As", 0.8858, 0.875, 0.1333], ["Al", 0.9894, 0.0084, 0.09], ["In", 0.2356, 0.2623, 0.0884], ["Al", 0.9971, 0.5065, 0.0902], ["In", 0.2487, 0.7492, 0.0877], ["Al", 0.5004, 0.0004, 0.0914], ["In", 0.7298, 0.2687, 0.0875], ["Al", 0.4927, 0.5111, 0.0865], ["In", 0.7561, 0.7483, 0.0859], ["As", 0.1069, 0.3984, 0.0433], ["As", 0.3766, 0.1213, 0.0538], ["As", 0.1037, 0.8809, 0.0465], ["As", 0.3869, 0.6407, 0.0383], ["As", 0.5924, 0.3904, 0.0375], ["As", 0.8693, 0.1352, 0.0475], ["As", 0.6187, 0.8866, 0.0425], ["As", 0.9008, 0.6259, 0.0405], ["Al", 0.9692, 0.2763, 0.0056], ["In", 0.2577, 0.9852, 0.006], ["Al", 0.0298, 0.75, 0.9947], ["In", 0.2736, 0.4852, 0.994], ["Al", 0.4423, 0.254, 0.0016], ["In", 0.7012, 0.0612, 0.0016], ["Al", 0.4944, 0.7961, 0.9932], ["In", 0.7675, 0.4955, 0.9965], ["N", 0.41, 0.1838, 0.6884], ["N", 0.4289, 0.8673, 0.5594], ["Si", 0.5716, 0.4209, 0.8039], ["Si", 0.6701, 0.8148, 0.8699], ["Si", 0.6308, 0.5607, 0.5875], ["N", 0.8455, 0.4916, 0.8779], ["N", 0.8414, 0.3141, 0.6383], ["N", 0.1277, 0.2238, 0.5539], ["N", 0.1519, 0.8343, 0.7472], ["Si", 0.692, 0.5515, 0.765], ["N", 0.9229, 0.426, 0.7935], ["Si", 0.8235, 0.0149, 0.903], ["N", 0.1424, 0.7784, 0.9551], ["N", 0.4302, 0.3515, 0.8899], ["N", 0.1648, 0.1986, 0.7065], ["Si", 0.0945, 0.0636, 0.6985], ["Si", 0.8499, 0.7012, 0.7212], ["N", 0.7197, 0.2248, 0.5646], ["Si", 0.603, 0.164, 0.9265], ["Si", 0.7249, 0.0374, 0.6667], ["N", 0.2916, 0.6114, 0.5456], ["Si", 0.2156, 0.3362, 0.6345], ["Si", 0.6792, 0.964, 0.5724], ["N", 0.3374, 0.0982, 0.5511], ["Si", 0.1621, 0.5286, 0.8527], ["Si", 0.3107, 0.0655, 0.5003], ["Si", 0.5614, 0.3636, 0.636], ["N", 0.0751, 0.3929, 0.8601], ["Si", 0.8211, 0.3459, 0.7713], ["N", 0.507, 0.6682, 0.7047], ["N", 0.4341, 0.9168, 0.961], ["Si", 0.9218, 0.8818, 0.6567], ["N", 0.6884, 0.6194, 0.6343], ["N", 0.933, 0.8031, 0.9546], ["Si", 0.5544, 0.1713, 0.6979], ["N", 0.4098, 0.7391, 0.4911], ["N", 0.2016, 0.792, 0.8251], ["N", 0.0372, 0.1873, 0.8295], ["N", 0.0709, 0.3718, 0.4949], ["N", 0.7357, 0.646, 0.9537], ["N", 0.2917, 0.4394, 0.6096], ["N", 0.1287, 0.6423, 0.8823], ["N", 0.7451, 0.1114, 0.9355], ["N", 0.5021, 0.4839, 0.6564], ["Si", 0.2459, 0.4832, 0.5637], ["N", 0.0164, 0.9681, 0.5064], ["N", 0.5959, 0.1843, 0.748], ["N", 0.9565, 0.7242, 0.8242], ["Si", 0.2173, 0.129, 0.578], ["Si", 0.3602, 0.3427, 0.8438], ["N", 0.0736, 0.1945, 0.9762], ["Si", 0.4238, 0.628, 0.5254], ["Si", 0.5002, 0.1747, 0.7866], ["N", 0.5118, 0.6388, 0.5706], ["Si", 0.7688, 0.2885, 0.6826], ["Si", 0.8575, 0.9504, 0.7347], ["Si", 0.3888, 0.8708, 0.5087], ["N", 0.2496, 0.2491, 0.8346], ["Si", 0.2496, 0.8744, 0.8644], ["Si", 0.2575, 0.7707, 0.7791], ["N", 0.661, 0.8188, 0.5703], ["N", 0.9172, 0.2621, 0.9056], ["Si", 0.7935, 0.2667, 0.9356], ["Si", 0.0133, 0.2602, 0.5822], ["Si", 0.5703, 0.3972, 0.8937], ["Si", 0.8742, 0.9267, 0.5098], ["Si", 0.4282, 0.0053, 0.5749], ["Si", 0.4231, 0.375, 0.5106], ["Si", 0.0615, 0.4098, 0.8003], ["Si", 0.0202, 0.1599, 0.929], ["Si", 0.1306, 0.253, 0.8639], ["N", 0.4738, 0.5082, 0.4991], ["Si", 0.4495, 0.8273, 0.9179], ["Si", 0.2776, 0.8937, 0.7234], ["N", 0.3482, 0.8896, 0.7699], ["N", 0.4346, 0.9967, 0.4844], ["N", 0.7309, 0.8597, 0.8256], ["Si", 0.7034, 0.0017, 0.8153], ["N", 0.9647, 0.0219, 0.9223], ["N", 0.2561, 0.1986, 0.622], ["Si", 0.4528, 0.6307, 0.7507], ["N", 0.0307, 0.9982, 0.6581], ["N", 0.9079, 0.522, 0.6594], ["N", 0.1007, 0.8724, 0.8811], ["N", 0.8694, 0.7927, 0.5301], ["Si", 0.9352, 0.5874, 0.7964], ["Si", 0.2998, 0.1377, 0.7186], ["Si", 0.4133, 0.7322, 0.6697], ["N", 0.5271, 0.5142, 0.921], ["N", 0.2479, 0.9267, 0.5053], ["N", 0.535, 0.8747, 0.8767], ["N", 0.316, 0.6411, 0.6559], ["Si", 0.1286, 0.916, 0.5346], ["Si", 0.9697, 0.392, 0.6505], ["N", 0.3115, 0.3127, 0.9763], ["N", 0.3186, 0.7904, 0.8991], ["N", 0.7789, 0.6013, 0.8042], ["N", 0.7493, 0.009, 0.7652], ["N", 0.1744, 0.0514, 0.7874], ["N", 0.5815, 0.0312, 0.6788], ["N", 0.7621, 0.8736, 0.9081], ["N", 0.7212, 0.609, 0.7174], ["N", 0.9177, 0.5286, 0.4998], ["Si", 0.6092, 0.5925, 0.6787], ["Si", 0.7848, 0.496, 0.511], ["N", 0.7877, 0.0091, 0.5408], ["N", 0.839, 0.3326, 0.9778], ["Si", 0.1529, 0.6454, 0.5298], ["N", 0.4904, 0.2502, 0.6121], ["Si", 0.8415, 0.6373, 0.6392], ["Si", 0.8132, 0.1072, 0.5777], ["N", 0.3787, 0.8611, 0.6892], ["Si", 0.8038, 0.7663, 0.9405], ["N", 0.2576, 0.3942, 0.6812], ["N", 0.9456, 0.8861, 0.6046], ["Si", 0.522, 0.7789, 0.5859], ["Si", 0.0805, 0.7512, 0.8504], ["N", 0.1487, 0.2009, 0.9089], ["N", 0.6502, 0.1631, 0.471], ["N", 0.7179, 0.587, 0.5437], ["Si", 0.0749, 0.9507, 0.7712], ["Si", 0.8712, 0.8322, 0.8058], ["Si", 0.7384, 0.1439, 0.7492], ["N", 0.5349, 0.1483, 0.9731], ["N", 0.6254, 0.2851, 0.6729], ["N", 0.8583, 0.8139, 0.7535], ["Si", 0.2204, 0.6922, 0.9213], ["N", 0.8333, 0.2039, 0.7833], ["N", 0.8039, 0.0661, 0.8522], ["N", 0.5624, 0.0541, 0.5641], ["Si", 0.0409, 0.875, 0.9281], ["N", 0.1439, 0.0013, 0.5789], ["N", 0.7395, 0.036, 0.6149], ["N", 0.0315, 0.397, 0.6982], ["Si", 0.563, 0.1998, 0.5711], ["N", 0.3021, 0.4817, 0.8553], ["N", 0.5244, 0.282, 0.5292], ["N", 0.546, 0.5523, 0.7773], ["N", 0.9955, 0.0161, 0.734], ["N", 0.4707, 0.3128, 0.8078], ["Si", 0.1791, 0.2858, 0.5112], ["Si", 0.4835, 0.0049, 0.8599], ["Si", 0.9351, 0.3895, 0.8803], ["Si", 0.1585, 0.1943, 0.7966], ["N", 0.6578, 0.2964, 0.9154], ["N", 0.6259, 0.4531, 0.8504], ["N", 0.0997, 0.7737, 0.5507], ["N", 0.689, 0.4038, 0.7747], ["N", 0.3235, 0.6548, 0.7634], ["Si", 0.7709, 0.7223, 0.5571], ["N", 0.2919, 0.0905, 0.9565], ["Si", 0.2157, 0.2148, 0.9573], ["N", 0.5628, 0.0627, 0.8197], ["Si", 0.7362, 0.5558, 0.8524], ["Si", 0.3902, 0.1652, 0.6371], ["N", 0.9121, 0.3608, 0.564], ["N", 0.5081, 0.8085, 0.6358], ["Si", 0.3789, 0.4908, 0.9041], ["Si", 0.6105, 0.6334, 0.9251], ["N", 0.1412, 0.3234, 0.7692], ["N", 0.8269, 0.3726, 0.7192], ["N", 0.7294, 0.3781, 0.492], ["N", 0.1365, 0.6292, 0.4787], ["Si", 0.3429, 0.5047, 0.6543], ["Si", 0.3141, 0.0095, 0.7944], ["Si", 0.4299, 0.0582, 0.949], ["Si", 0.6555, 0.263, 0.5069], ["N", 0.0927, 0.5498, 0.8071], ["Si", 0.9155, 0.1054, 0.8189], ["N", 0.2401, 0.181, 0.4813], ["N", 0.1021, 0.5241, 0.5567], ["N", 0.7755, 0.1498, 0.6986], ["Si", 0.7824, 0.3425, 0.5913], ["N", 0.406, 0.025, 0.6251], ["Si", 0.1531, 0.3408, 0.7153], ["N", 0.0722, 0.3337, 0.622], ["N", 0.8899, 0.7413, 0.6724], ["N", 0.9588, 0.9573, 0.8067], ["N", 0.8768, 0.6743, 0.5914], ["N", 0.8475, 0.9276, 0.4593], ["Si", 0.9988, 0.4458, 0.5322], ["Si", 0.0243, 0.0099, 0.6072], ["N", 0.3399, 0.9848, 0.8464], ["Si", 0.9647, 0.7758, 0.571], ["N", 0.3707, 0.1262, 0.7677], ["N", 0.6543, 0.4175, 0.5973], ["Si", 0.9224, 0.4849, 0.7111], ["N", 0.9361, 0.5989, 0.7426], ["N", 0.2329, 0.0157, 0.7044], ["N", 0.8134, 0.938, 0.6853], ["N", 0.9483, 0.1327, 0.5913], ["N", 0.5231, 0.7311, 0.9442], ["Si", 0.473, 0.9374, 0.6594], ["N", 0.6689, 0.6706, 0.8774], ["N", 0.2898, 0.3746, 0.5295], ["N", 0.2885, 0.5668, 0.9353], ["N", 0.4964, 0.091, 0.9022]]}, "structure_after_r2scan": {"lattice_angstrom": [[11.771, 0.0, 0.0], [0.0, 11.771, 0.0], [0.0, 0.0, 33.125]], "sites_fractional": [["Al", 0.9917, 0.9615, 0.4517], ["In", 0.3112, 0.2713, 0.4364], ["Al", 0.045, 0.4861, 0.463], ["In", 0.2501, 0.7112, 0.4491], ["Al", 0.5419, 0.0389, 0.4538], ["In", 0.7553, 0.2451, 0.434], ["Al", 0.472, 0.4698, 0.4436], ["In", 0.78, 0.7759, 0.4289], ["As", 0.1284, 0.3737, 0.402], ["As", 0.4153, 0.1171, 0.3956], ["As", 0.1262, 0.8636, 0.4045], ["As", 0.3912, 0.6169, 0.3979], ["As", 0.6164, 0.3821, 0.3974], ["As", 0.9129, 0.1243, 0.4022], ["As", 0.6074, 0.8842, 0.4014], ["As", 0.9048, 0.6137, 0.4029], ["Al", 0.0097, 0.2559, 0.3562], ["In", 0.2523, 0.0005, 0.3586], ["Al", 0.0046, 0.7501, 0.3571], ["In", 0.2483, 0.4997, 0.3546], ["Al", 0.5062, 0.255, 0.3531], ["In", 0.7573, 0.0073, 0.358], ["Al", 0.502, 0.7531, 0.3559], ["In", 0.7586, 0.5101, 0.3558], ["As", 0.1142, 0.125, 0.3109], ["As", 0.3858, 0.375, 0.3109], ["As", 0.1142, 0.625, 0.3109], ["As", 0.3858, 0.875, 0.3109], ["As", 0.6142, 0.125, 0.3109], ["As", 0.8858, 0.375, 0.3109], ["As", 0.6142, 0.625, 0.3109], ["As", 0.8858, 0.875, 0.3109], ["Al", 0.0, 0.0, 0.2665], ["In", 0.25, 0.25, 0.2665], ["Al", 0.0, 0.5, 0.2665], ["In", 0.25, 0.75, 0.2665], ["Al", 0.5, 0.0, 0.2665], ["In", 0.75, 0.25, 0.2665], ["Al", 0.5, 0.5, 0.2665], ["In", 0.75, 0.75, 0.2665], ["As", 0.1142, 0.375, 0.2221], ["As", 0.3858, 0.125, 0.2221], ["As", 0.1142, 0.875, 0.2221], ["As", 0.3858, 0.625, 0.2221], ["As", 0.6142, 0.375, 0.2221], ["As", 0.8858, 0.125, 0.2221], ["As", 0.6142, 0.875, 0.2221], ["As", 0.8858, 0.625, 0.2221], ["Al", 0.0, 0.25, 0.1777], ["In", 0.25, 0.0, 0.1777], ["Al", 0.0, 0.75, 0.1777], ["In", 0.25, 0.5, 0.1777], ["Al", 0.5, 0.25, 0.1777], ["In", 0.75, 0.0, 0.1777], ["Al", 0.5, 0.75, 0.1777], ["In", 0.75, 0.5, 0.1777], ["As", 0.1142, 0.125, 0.1333], ["As", 0.3858, 0.375, 0.1333], ["As", 0.1142, 0.625, 0.1333], ["As", 0.3858, 0.875, 0.1333], ["As", 0.6142, 0.125, 0.1333], ["As", 0.8858, 0.375, 0.1333], ["As", 0.6142, 0.625, 0.1333], ["As", 0.8858, 0.875, 0.1333], ["Al", 0.9901, 0.0044, 0.0901], ["In", 0.2363, 0.2616, 0.0895], ["Al", 0.9988, 0.5029, 0.0902], ["In", 0.2515, 0.7457, 0.0879], ["Al", 0.5019, 0.997, 0.091], ["In", 0.7316, 0.2648, 0.0875], ["Al", 0.4945, 0.5068, 0.0861], ["In", 0.7555, 0.7464, 0.0863], ["As", 0.102, 0.3868, 0.0428], ["As", 0.3725, 0.1173, 0.055], ["As", 0.096, 0.8678, 0.0472], ["As", 0.3829, 0.6297, 0.0382], ["As", 0.5889, 0.378, 0.0372], ["As", 0.8652, 0.1246, 0.0481], ["As", 0.613, 0.8748, 0.0423], ["As", 0.8935, 0.6152, 0.0412], ["Al", 0.9647, 0.2605, 0.0051], ["In", 0.2422, 0.987, 0.0104], ["Al", 0.0232, 0.7316, 0.9957], ["In", 0.268, 0.4691, 0.9947], ["Al", 0.4372, 0.2382, 0.9998], ["In", 0.6991, 0.0456, 0.0021], ["Al", 0.4876, 0.7795, 0.9934], ["In", 0.7629, 0.4786, 0.9969], ["N", 0.4039, 0.1583, 0.6889], ["N", 0.4246, 0.8427, 0.5597], ["Si", 0.5655, 0.3946, 0.804], ["Si", 0.6641, 0.7915, 0.8704], ["Si", 0.6262, 0.5359, 0.5878], ["N", 0.8365, 0.4659, 0.8789], ["N", 0.8356, 0.2896, 0.6386], ["N", 0.1231, 0.1986, 0.554], ["N", 0.1456, 0.808, 0.7483], ["Si", 0.6859, 0.5254, 0.7653], ["N", 0.9169, 0.4004, 0.7948], ["Si", 0.8179, 0.9924, 0.9036], ["N", 0.1338, 0.7531, 0.9558], ["N", 0.4245, 0.3272, 0.8903], ["N", 0.1575, 0.1716, 0.7072], ["Si", 0.0882, 0.0367, 0.6991], ["Si", 0.8425, 0.676, 0.7216], ["N", 0.7142, 0.2003, 0.5649], ["Si", 0.5978, 0.1421, 0.9266], ["Si", 0.7184, 0.0111, 0.6672], ["N", 0.2872, 0.5873, 0.5461], ["Si", 0.2096, 0.3104, 0.6345], ["Si", 0.6738, 0.9392, 0.5728], ["N", 0.3327, 0.0733, 0.5514], ["Si", 0.1555, 0.5048, 0.8532], ["Si", 0.3064, 0.0416, 0.5003], ["Si", 0.5564, 0.3381, 0.6363], ["N", 0.0687, 0.3687, 0.8599], ["Si", 0.8167, 0.3192, 0.7721], ["N", 0.5001, 0.6417, 0.705], ["N", 0.433, 0.8972, 0.9602], ["Si", 0.9156, 0.8565, 0.657], ["N", 0.6831, 0.5943, 0.6348], ["N", 0.9249, 0.7836, 0.9562], ["Si", 0.5485, 0.1457, 0.6981], ["N", 0.4058, 0.7157, 0.4916], ["N", 0.1955, 0.7673, 0.8261], ["N", 0.0316, 0.1613, 0.8296], ["N", 0.0683, 0.3489, 0.495], ["N", 0.7292, 0.6245, 0.9546], ["N", 0.286, 0.4151, 0.6102], ["N", 0.1225, 0.6175, 0.8832], ["N", 0.7402, 0.0904, 0.9361], ["N", 0.4961, 0.4581, 0.6572], ["Si", 0.242, 0.4586, 0.5639], ["N", 0.0128, 0.9446, 0.5076], ["N", 0.5895, 0.1579, 0.7483], ["N", 0.9496, 0.6979, 0.825], ["Si", 0.2125, 0.1039, 0.5781], ["Si", 0.354, 0.3174, 0.8443], ["N", 0.0702, 0.1756, 0.9771], ["Si", 0.4194, 0.6048, 0.5256], ["Si", 0.4938, 0.1488, 0.7868], ["N", 0.5063, 0.6133, 0.5712], ["Si", 0.763, 0.2625, 0.6829], ["Si", 0.8515, 0.9244, 0.7353], ["Si", 0.3862, 0.8478, 0.5088], ["N", 0.2437, 0.2238, 0.8348], ["Si", 0.243, 0.8506, 0.865], ["Si", 0.2508, 0.7451, 0.7801], ["N", 0.6558, 0.794, 0.5711], ["N", 0.9123, 0.2399, 0.9063], ["Si", 0.7881, 0.2475, 0.9357], ["Si", 0.0086, 0.2342, 0.5823], ["Si", 0.5638, 0.3741, 0.8939], ["Si", 0.8703, 0.9037, 0.5105], ["Si", 0.4227, 0.98, 0.5755], ["Si", 0.4189, 0.3509, 0.5105], ["Si", 0.0563, 0.3861, 0.8006], ["Si", 0.0149, 0.1381, 0.9298], ["Si", 0.1241, 0.2283, 0.8637], ["N", 0.4663, 0.4854, 0.4989], ["Si", 0.4446, 0.8049, 0.9183], ["Si", 0.2704, 0.8665, 0.7239], ["N", 0.3416, 0.8633, 0.7705], ["N", 0.43, 0.9738, 0.4839], ["N", 0.7257, 0.8351, 0.8263], ["Si", 0.6973, 0.9766, 0.8157], ["N", 0.9594, 0.9998, 0.9237], ["N", 0.2509, 0.1735, 0.6223], ["Si", 0.4463, 0.604, 0.7508], ["N", 0.0243, 0.9727, 0.6586], ["N", 0.9026, 0.497, 0.6598], ["N", 0.0943, 0.8468, 0.8821], ["N", 0.8639, 0.7689, 0.5303], ["Si", 0.9287, 0.5624, 0.7967], ["Si", 0.2937, 0.1113, 0.7189], ["Si", 0.4077, 0.7067, 0.67], ["N", 0.5208, 0.4907, 0.9215], ["N", 0.2444, 0.902, 0.5059], ["N", 0.5294, 0.8511, 0.8771], ["N", 0.309, 0.6137, 0.6578], ["Si", 0.1249, 0.8915, 0.5352], ["Si", 0.9635, 0.3671, 0.6504], ["N", 0.3054, 0.2971, 0.9759], ["N", 0.3123, 0.7686, 0.9003], ["N", 0.7721, 0.5755, 0.8045], ["N", 0.743, 0.9829, 0.7657], ["N", 0.1683, 0.0252, 0.7882], ["N", 0.575, 0.0048, 0.6795], ["N", 0.7554, 0.8515, 0.9086], ["N", 0.7145, 0.5826, 0.7176], ["N", 0.9148, 0.5049, 0.5002], ["Si", 0.6032, 0.567, 0.6788], ["Si", 0.7814, 0.4747, 0.5113], ["N", 0.7837, 0.9839, 0.5418], ["N", 0.8338, 0.3153, 0.9779], ["Si", 0.1488, 0.6219, 0.5311], ["N", 0.4859, 0.2241, 0.6129], ["Si", 0.8361, 0.6126, 0.6394], ["Si", 0.8085, 0.0822, 0.5785], ["N", 0.372, 0.8345, 0.6898], ["Si", 0.7971, 0.7451, 0.9411], ["N", 0.2514, 0.3675, 0.6818], ["N", 0.9416, 0.8601, 0.6052], ["Si", 0.5167, 0.7538, 0.586], ["Si", 0.074, 0.7262, 0.8511], ["N", 0.1425, 0.1801, 0.9092], ["N", 0.6463, 0.1434, 0.4717], ["N", 0.7131, 0.5632, 0.5443], ["Si", 0.0689, 0.9243, 0.7719], ["Si", 0.8652, 0.8065, 0.8063], ["Si", 0.7317, 0.1175, 0.7495], ["N", 0.5295, 0.1295, 0.9733], ["N", 0.6195, 0.2609, 0.6738], ["N", 0.8513, 0.788, 0.7542], ["Si", 0.2144, 0.6697, 0.9218], ["N", 0.8274, 0.1773, 0.7838], ["N", 0.7984, 0.0412, 0.8527], ["N", 0.5568, 0.0289, 0.565], ["Si", 0.0345, 0.8519, 0.929], ["N", 0.1401, 0.9757, 0.5797], ["N", 0.7342, 0.0108, 0.6155], ["N", 0.026, 0.3723, 0.6984], ["Si", 0.5571, 0.1744, 0.5715], ["N", 0.2943, 0.4554, 0.8567], ["N", 0.5213, 0.2604, 0.5303], ["N", 0.5396, 0.524, 0.7768], ["N", 0.9894, 0.9894, 0.7347], ["N", 0.4647, 0.2867, 0.8083], ["Si", 0.1752, 0.2617, 0.5116], ["Si", 0.4779, 0.9811, 0.8603], ["Si", 0.9281, 0.3649, 0.8793], ["Si", 0.1534, 0.1684, 0.7964], ["N", 0.6524, 0.2749, 0.9159], ["N", 0.6182, 0.4295, 0.8504], ["N", 0.0944, 0.7495, 0.5512], ["N", 0.685, 0.3776, 0.7757], ["N", 0.319, 0.6299, 0.765], ["Si", 0.7656, 0.6983, 0.5574], ["N", 0.288, 0.073, 0.9576], ["Si", 0.2114, 0.1973, 0.9567], ["N", 0.5568, 0.0382, 0.82], ["Si", 0.7289, 0.5317, 0.8527], ["Si", 0.3847, 0.1397, 0.6376], ["N", 0.9083, 0.3358, 0.5643], ["N", 0.5004, 0.7821, 0.6361], ["Si", 0.3725, 0.4666, 0.9048], ["Si", 0.6034, 0.611, 0.9259], ["N", 0.1352, 0.299, 0.7695], ["N", 0.8229, 0.3457, 0.7199], ["N", 0.7271, 0.3556, 0.4935], ["N", 0.1343, 0.6075, 0.4797], ["Si", 0.3385, 0.4771, 0.655], ["Si", 0.3082, 0.9835, 0.7949], ["Si", 0.425, 0.0372, 0.9493], ["Si", 0.653, 0.2411, 0.5084], ["N", 0.0864, 0.526, 0.8077], ["Si", 0.9092, 0.0794, 0.8189], ["N", 0.2369, 0.1581, 0.4815], ["N", 0.0984, 0.4995, 0.557], ["N", 0.7689, 0.124, 0.699], ["Si", 0.7775, 0.3174, 0.5914], ["N", 0.3997, 0.9991, 0.6258], ["Si", 0.1464, 0.3135, 0.7158], ["N", 0.0666, 0.3078, 0.6224], ["N", 0.8834, 0.7163, 0.6729], ["N", 0.9531, 0.9312, 0.8075], ["N", 0.8714, 0.6498, 0.5917], ["N", 0.846, 0.9099, 0.4599], ["Si", 0.9948, 0.421, 0.5324], ["Si", 0.0197, 0.9838, 0.6076], ["N", 0.3342, 0.9601, 0.8469], ["Si", 0.9589, 0.7509, 0.5711], ["N", 0.3642, 0.1002, 0.768], ["N", 0.6497, 0.3931, 0.5981], ["Si", 0.9167, 0.4603, 0.7113], ["N", 0.9289, 0.5736, 0.743], ["N", 0.2261, 0.9891, 0.7055], ["N", 0.8078, 0.9127, 0.6859], ["N", 0.9439, 0.1069, 0.5919], ["N", 0.5161, 0.7078, 0.9454], ["Si", 0.4662, 0.9113, 0.6599], ["N", 0.663, 0.6472, 0.8783], ["N", 0.2859, 0.35, 0.5302], ["N", 0.2839, 0.5451, 0.936], ["N", 0.4917, 0.0685, 0.9023]]}, "definitions": "The barrier for holes is the channel's valence edge less the insulator's, and that for electrons is the insulator's conduction edge less the channel's. By our own rule, the glass's valence edge passes over one filled level for every 20 anions, which in oxides usually puts it 0.2 to 0.7 eV under the highest, and with nitrogen can put it further. Its conduction edge passes over up to as many empty levels that are spread over fewer than ten atoms.", "notes_on_the_results": {"why_null": "Most of this design's stacks have no gap, so charge can cross their interfaces and pin the line-up. The mean barriers are left null, as are those of each stack with no gap."}, "run_times": ["r²SCAN and HSE06 on the channel's crystal in our DFT code (8 atoms): 322 s on 16 vCPUs (Intel Xeon).", "melt, quench and vibrations of the glass with PET-MAD, 6 runs (133 atoms): 1,193 to 2,616 s each on 4 vCPUs (AMD EPYC, Intel Xeon).", "r²SCAN relaxation of the glass in our DFT code, 4 runs (133 atoms): 79 to 290 s each on 16 vCPUs (AMD EPYC, Intel Xeon).", "levels of the glass in our DFT code, once with HSE06 and twice with dielectric-dependent PBE0, 4 runs (133 atoms): 159 to 554 s each on 16 vCPUs (AMD EPYC).", "r²SCAN relaxation of the glass in our DFT code, with no result, 2 runs: 426 to 489 s each on 16 vCPUs (AMD EPYC, Intel Xeon).", "melt and quench of the insulator on the channel with PET-MAD, 10 runs (285 atoms): 745 to 1,672 s each on 16 vCPUs (AMD EPYC, Intel Xeon).", "r²SCAN relaxation of the stack in our DFT code, 10 runs (285 atoms): 226 to 497 s each on 16 vCPUs (AMD EPYC, Intel Xeon)."]}